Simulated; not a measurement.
{"formula": "Nb3O7F", "space_group": "Cmmm", "property": "band gap", "method": {"name": "HSE06, without phonons or spin–orbit coupling, but for the values that name the coupling", "program": "dft", "known_error": "In our tests on 25 oxides of early transition metals to which it gave 2 to 4 eV, HSE06 missed the measured gap, mostly an edge of absorption, by 0.4 eV on average, and was usually too wide."}, "notes": ["Coordinates of k are in the reciprocal axes of the conventional cell."], "caution": "The crystal's structure or ground state is in some doubt; see the notes after the results.", "values": {"band_gap_eV": 2.97, "gap_type": "indirect", "valence_top_at": "zone-boundary point k = (0, 1, 0.5)", "conduction_bottom_at": "zone-boundary point k = (0.5, 0.5, 0)", "least_direct_gap_eV": 3.7, "least_direct_gap_at": "zone-boundary point k = (0.5, 0.5, 0)", "band_gap_with_spin_orbit_eV": 2.97}, "measured": ["Measured: band gap 3.39 eV (powder, UV-Vis diffuse reflectance)."], "structure": {"cell": {"a": 6.457, "b": 10.72, "c": 3.84}, "sites": [["Nb", "2a", 0, 0, 0], ["Nb", "4i", 0, 0.3017, 0], ["O", "2d", 0, 0, 0.5], ["O", "4j", 0, 0.315, 0.5], ["O", "8p", 0.1911, 0.1462, 0], ["F", "2b", 0.5, 0, 0]], "relaxed_in": "r²SCAN", "starting_structure": "a calculated one from the Materials Project"}, "ground_state": {"method": "r²SCAN", "program": "dft", "energy_above_hull_meV_per_atom": 16, "band_gap_eV": 2.06, "magnetic_order": "none"}, "notes_on_the_results": {"notes": ["Spin–orbit coupling doesn't change the gap in r²SCAN on this structure, and so is taken not to change HSE06's.", "The remaining notes are on the crystal's structure and ground state.", "Another structure of this formula, one built by analogy with a form of Np₃O₇F, in space group Cm, lies 15 meV per atom below the crystal."]}, "run_times": {"this_property": ["HSE06 single point with band energies (11 atoms, 90 k-points, bands at 5 k-points): 13 s on 16 vCPUs (AMD EPYC).", "r²SCAN+SOC single point with band energies (11 atoms, 72 k-points, with a search for the band edges over many further k-points): 8 s on 16 vCPUs (AMD EPYC).", "Together these used 5.6 vCPU-minutes.", "Of these, the runs added for a study of the band edges with spin–orbit coupling (methods run: r²SCAN+SOC) used 2.1 vCPU-minutes.", "A calculation may also rest on runs that weren't added for it."]}}